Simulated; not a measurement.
{"formula": "GdCuTeS", "space_group": "P2_1/c", "property": "relaxed structure and formation energy", "method": {"name": "r²SCAN", "program": "dft", "known_error": "On compounds other than oxides and halides in our tests, it missed measured formation enthalpies by 0.06 eV per atom and volumes by 1.6% on average. Its competing phases and elements may have used any of our builds. Put on one zero, their energies agreed within 0.13 meV per atom in nine of ten, but about one magnetic run in fifty ended in another state."}, "notes": ["A learned potential took the relaxation's first steps, and DFT finished it. No distortion of lower symmetry was looked for, except any that an order of spins or orbitals brings, so the crystal may be unstable against one.", "The values with spin–orbit coupling rest on a further run, with no atom moved and the spins started along c. All the others leave it out.", "The hull is built from a list of measured and predicted phases of these elements, in the same method. Most of those were relaxed by a learned potential and then loosely by DFT, which in a few left the potential's cell as it was.", "In our tests the cohesive energies of 22 transition metals missed by 0.4 eV per atom on average, and a compound carries its elements' errors in proportion.", "Our list of phases has no other structure of this formula, so none was compared.", "Its gap is called direct or indirect in the zone of the magnetic cell, which is twice as large as the crystal's primitive cell and folds its bands.", "With spin–orbit coupling a gap in r²SCAN is usually too narrow, so it needn't be nearer the real one than the gap without.", "r²SCAN can choose the wrong magnetic order, or give one to a crystal that really has none."], "caution": "Some of these results are doubtful; see the notes after them.", "values": {"formation_energy_eV_per_atom": -1.351, "energy_above_hull_meV_per_atom": 8, "cohesive_energy_eV_per_atom": 4.64, "band_gap_eV": 0.66, "gap_is_direct": true, "least_direct_gap_eV": 0.66, "density_g_per_cm3": 7.17, "volume_Å3_per_atom": 22.02, "magnetic_order": "antiferromagnetic", "kind_of_order_is_decided_in_this_method": true, "net_moment_μB_per_formula_unit": 0.0, "formation_energy_with_spin_orbit_eV_per_atom": -1.346, "band_gap_with_spin_orbit_eV": 0.53, "dimensions_of_bonding": 3, "is_polar": false, "nearest_neighbours_Å": {"Cu–S": 2.28, "Cu–Te": 2.6, "Gd–S": 2.79}, "neighbours": {"Gd": "4 S at 2.79 to 2.91 Å, 4 Te at 3.17 to 3.63 Å and 3 Cu (1 at 3.31, 1 at 3.49 and 1 at 3.56 Å)", "Cu": "1 S at 2.28 Å, 1 Cu at 2.55 Å, 3 Te (1 at 2.60, 1 at 2.62 and 1 at 2.66 Å) and 3 Gd (1 at 3.31, 1 at 3.49 and 1 at 3.56 Å) [CuSTe₃ tetrahedron, angles 101 to 122°]", "Te": "3 Cu (1 at 2.60, 1 at 2.62 and 1 at 2.66 Å) and 4 Gd at 3.17 to 3.63 Å", "S": "1 Cu at 2.28 Å and 4 Gd at 2.79 to 2.91 Å"}, "shortest_distances_of_other_pairs_Å": {"Gd–Gd": 3.91}, "lowest_mixture_of_other_formulas": [{"formula": "Gd2TeS2", "space_group": "P-3m1", "share_of_atoms": 0.625, "formation_energy_eV_per_atom": -2.13, "structure_is_by_analogy": true}, {"formula": "Cu7Te4", "space_group": "P-3m1", "share_of_atoms": 0.344, "formation_energy_eV_per_atom": -0.081, "structure_is_from": "OQMD"}, {"formula": "Cu", "share_of_atoms": 0.031}], "energy_above_that_mixture_meV_per_atom": 8}, "structure": {"cell": {"a": 6.341, "b": 7.507, "c": 7.417, "beta": 93.5}, "sites": [["Gd", "4e", 0.1392, 0.0243, 0.2733], ["Cu", "4e", 0.4243, 0.6536, 0.461], ["Te", "4e", 0.3785, 0.1105, 0.7218], ["S", "4e", 0.0817, 0.7298, 0.4998]], "relaxed_in": "r²SCAN", "before_relaxation": {"source": "a guess, made by putting other elements into another crystal's structure, and relaxing or resizing it with learned potentials", "space_group": "P2_1/c", "cell": {"a": 6.363, "b": 7.507, "c": 7.392, "beta": 93.69}, "sites": [["Gd", "4e", 0.1405, 0.0246, 0.2737], ["Cu", "4e", 0.4228, 0.6539, 0.4611], ["Te", "4e", 0.3793, 0.11, 0.721], ["S", "4e", 0.081, 0.7295, 0.4999]]}}, "notes_on_the_results": {"notes": ["Through its 4 Te and 4 S, Gd shares faces with 3 Gd, edges with 4 Gd and 5 Cu, and corners with 6 Gd and 6 Cu. Through its 3 Te and 1 S, Cu shares edges with 5 Gd and 1 Cu, and corners with 6 Gd and 4 Cu (Cu–Te–Cu 100 to 145°).", "The formation energy is relative to ferromagnetic hcp Gd, fcc Cu, trigonal Te and orthorhombic S₈.", "The relaxed crystal is itself among the listed phases, one built by analogy with a form of LaCuTeS.", "Its band edges weren't searched for again with spin–orbit coupling, so its gap with that may be too wide.", "Without spin–orbit coupling, a narrow gap in r²SCAN of a compound of Sb, Te, Hg or Tl can be too wide as well as too narrow."]}, "run_times": {"relaxation_and_ground_state": ["The learned potential PET-OMat, first guess at the structure, which DFT may not use (16 atoms): 13 s on 4 vCPUs (AMD EPYC).", "r²SCAN single point, 5 runs (16 atoms, spin-polarised): from 16 s to 49 s (both of those: 36 k-points, light settings) on 4 vCPUs (Intel Xeon), summing to 2.8 min.", "r²SCAN single point, 14 runs (spin-polarised): from 12 s (16 atoms, 36 k-points, light settings) to 60 s (32 atoms, 18 k-points, light settings) on 16 vCPUs (Intel Xeon), summing to 6.9 min.", "r²SCAN relaxation (16 atoms, 54 k-points, spin-polarised, 6 steps): 34 s on 16 vCPUs (Intel Xeon).", "r²SCAN single point with band energies, 3 runs (32 atoms, spin-polarised): from 17 s (18 k-points, bands at 14 k-points) to 2.0 min (64 k-points, bands at 93 k-points) on 16 vCPUs, summing to 2.7 min.", "r²SCAN+SOC single point with band energies (32 atoms, 18 k-points, bands at 14 k-points): 2.3 min on 16 vCPUs (Intel Xeon).", "Together these used 3.5 vCPU-hours."]}}